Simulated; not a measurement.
{"formula": "CoFeAm2O6", "space_group": "P2_1/c", "property": "electric field gradients and quadrupole couplings", "method": {"name": "r²SCAN+U (U = 2.3 eV on Co and 2.5 eV on Fe)", "program": "dft", "known_error": "In our tests on 74 crystals, none a known magnet or with a U, 83 quadrupole couplings lay typically 10% from the measured ones, but small ones can be far off, and in four salts with nearly degenerate d orbitals Fe's Mössbauer splittings were mostly 1.6 to 3 times too large."}, "notes": ["The gradients are for atoms at rest. Vzz is the tensor's principal value of largest size. A coupling is the size of eQVzz/h, for the isotope's tabulated quadrupole moment Q (Stone, IAEA, INDC(NDS)-0833, 2021). A site's number counts its element's sites in the structure's order.", "Spin–orbit coupling is left out, which can move the gradients at and beside Am. In our tests it moved some heavy elements' by next to nothing, and Bi's in Bi₂Se₃ by over half.", "The gradients are those of the magnetic state, whose order, uneven filling of the orbitals or slight distortion can give a site a gradient or an asymmetry that the structure's symmetry forbids. Where it makes a site's atoms differ, the largest is given. An NQR line leaves out the hyperfine field of that order, which would split it.", "The remaining notes are on the crystal's structure and ground state.", "Nearly all the compounds of Am from which the hull is built are copies of like elements' compounds, so a missing competing phase is likelier than usual.", "A partly filled 5f shell has several states in r²SCAN, and a calculation can end in one that is up to 0.1 eV per atom above the lowest, with another gap and another ranking of the magnetic orders. In our tests against measurement, r²SCAN bound trivalent americium too weakly, by about 0.8 eV for each Am atom, and tetravalent by 0.4. So it can make americium divalent where it really isn't.", "The ground state's moments on americium are the spins alone, without the orbital moments that spin–orbit coupling brings. In trivalent americium, the usual kind, the orbital moment cancels the spin, so americium may really have no moment.", "r²SCAN puts the filled 5f levels of americium too high and the empty ones too low, so the real gap may be much wider than r²SCAN's, as it was by 1.5 to 2 eV in our tests of three dioxides.", "The ground state's two gaps alone don't show whether spin–orbit coupling has inverted the bands.", "With spin–orbit coupling a gap in r²SCAN+U is usually too narrow, unless the bands are inverted, so it needn't be nearer the real one than the gap without.", "r²SCAN+U can choose the wrong magnetic order, or give one to a crystal that really has none."], "caution": "Some of these results are doubtful; see the notes after them.", "values": {"sites": {"Co": {"Vzz_1e21_V_per_m2": -1.55, "asymmetry": 0.51, "Vzz_axis": "at 42° to its shortest bond (to O)", "isotope": "59Co", "quadrupole_coupling_size_MHz": 15.8, "highest_NQR_line_MHz": 3.29}, "Fe": {"Vzz_1e21_V_per_m2": 0.87, "asymmetry": 0.83}, "Am": {"Vzz_1e21_V_per_m2": null}, "O1": {"Vzz_1e21_V_per_m2": 5.9, "asymmetry": 0.38, "isotope": "17O", "quadrupole_coupling_size_MHz": 3.65, "highest_NQR_line_MHz": 1.07}, "O2": {"Vzz_1e21_V_per_m2": 5.94, "asymmetry": 0.27, "isotope": "17O", "quadrupole_coupling_size_MHz": 3.68, "highest_NQR_line_MHz": 1.09}, "O3": {"Vzz_1e21_V_per_m2": 6.06, "asymmetry": 0.08, "isotope": "17O", "quadrupole_coupling_size_MHz": 3.75, "highest_NQR_line_MHz": 1.12}}}, "structure": {"cell": {"a": 5.376, "b": 5.437, "c": 9.387, "beta": 124.95}, "sites": [["Co", "2a", 0, 0, 0], ["Fe", "2d", 0.5, 0, 0.5], ["Am", "4e", 0.2463, 0.0392, 0.7493], ["O", "4e", 0.1581, 0.2001, 0.4682], ["O", "4e", 0.2647, 0.6909, 0.4654], ["O", "4e", 0.3147, 0.0143, 0.2455]], "relaxed_in": "r²SCAN+U (U = 2.3 eV on Co and 2.5 eV on Fe)", "starting_structure": "a guess, made by putting other elements into another crystal's structure, with its cell estimated from like compounds, by learned potentials and a fit to DFT's volumes"}, "ground_state": {"method": "r²SCAN+U", "program": "dft", "energy_above_hull_meV_per_atom": 82, "magnetic_order": "ferrimagnetic"}, "notes_on_the_results": {"notes": ["In 10²¹ V/m², Vzz comes out as +30.1 (asymmetry 0.86) at Am. That isn't given as a value, since the f shell may be partly filled, and this calculation can't be relied on for which of its orbitals are filled.", "By Löwdin's projections, Co's d orbitals hold 7.22 electrons, and dxy + dx²−y² − (dxz + dyz)/2 − dz² is −0.06, with z along the axis of Vzz. These counts move charge from anions to cations, so they compare only between sites with like neighbours, and to about 0.03 electron. A positive imbalance makes Vzz more positive, but uneven p orbitals, which aren't counted, often outweigh it.", "Where the asymmetry is near 1, Vzz's sign and axis say little.", "The remaining notes are on the crystal's structure and ground state.", "Two compounds that might be among its lowest competing phases, Co₅Am₆O₁₅ (structure by analogy, space group R32, with 26 atoms in its primitive cell) and Co₃Am₄O₁₀ (structure by analogy, space group P2_1/c, with 68 atoms in its primitive cell), went uncalculated, so the energy above the hull may be too low.", "The electrons with a U may settle in several states, and this is the lowest that a search found in this cell."]}, "run_times": {"this_property": ["r²SCAN+U single point with electric field gradients (20 atoms, 200 k-points, spin-polarised): 1.9 min on 16 vCPUs (Intel Xeon).", "r²SCAN+U single point (20 atoms, 200 k-points, spin-polarised): 1.8 min on 16 vCPUs (Intel Xeon).", "Together these used 58 vCPU-minutes."]}}